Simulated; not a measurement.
{"material": "amorphous Ti₉₀Ta₁₀ oxide", "family": "amorphous high-κ oxides", "design": {"base": "Ti", "second": "Ta", "second_percent": 10, "third": null, "third_percent": 0, "fourth": null, "fourth_percent": 0, "nitrogen": 0}, "nominal_atomic_percent": {"O": 67.21, "Ta": 3.28, "Ti": 29.51}, "method": "One cell of this glass, which learned potentials quenched from the melt and DFT then relaxed. One cell's values scatter about the glass's. Springs kept the hot anions from pairing. So fast a quench leaves more disorder than a real glass has, and the composition may really crystallise or unmix. VASP then calculated the cells in r²SCAN+rVV10 at one k-point, without spin. A cell counts as relaxed if no force is over 0.15 eV/Å. A learned potential proposes how the ions follow a strain or a field, and directions in which it slides are pinned. That can leave one cell's modulus a fifth too high. The moduli are Voigt's averages, an upper bound. Neighbours are counted within 1.32 times the cation's usual distance to its three nearest anions, and their means are over the cations. The mean bond length averages each kind of bond's median. The formation energy is from the elements' crystals and molecules, whose runs had their own cutoff and k-meshes, with no correction. The electrons' responses are plain r²SCAN's. The spectrum is of independent electrons on a finer mesh, with the empty bands raised by HSE06's shift. Tauc's line is fitted where α is 30,000 to 200,000 per cm, and no gap is given where it ends well below the cells' lowest transitions. The index is at 633 nm, from ε∞ in a finite field, with that spectrum's dispersion.", "check_against_measurements": {"summary": "Against measurements on dense films and bulk glasses of oxides and oxynitrides, this method's mean error, and its root-mean-square error in a change, were: density 1% low and 5% (45 cases); Young's modulus 18% low and 21% (29 cases); index 1% high and 3% (34 cases); dielectric constant κ 3% low and 37% (76 cases); Tauc gap 13% low and 23% (31 cases, and 1 with no value). Over amorphous materials of all sorts, they were 1% high and 2% for 50 bond lengths, and 1% high and 13% for 53 coordination numbers. No formation energy or thermal conductivity was compared.", "properties": {"density": {"bar": "met", "least_change_taken_as_resolved": "12%"}, "Young's modulus": {"bar": "missed, with an error in a change of 21% (23% among films), against a bar of 11% and 64% for predicting no change", "least_change_taken_as_resolved": "26%"}, "refractive index": {"bar": "missed, with an error in a change of 4.1% among films, against a bar of 3.5% and 19% for predicting no change", "least_change_taken_as_resolved": "7%"}, "dielectric constant κ": {"bar": "missed, with an error in a change of 37% (45% among films), against a bar of 15% and 90% for predicting no change", "least_change_taken_as_resolved": "57%"}, "Tauc gap": {"bar": "missed, with an error in a change of 23%, against a bar of 9% and 39% for predicting no change", "least_change_taken_as_resolved": "26%"}, "mean bond length": {"bar": "missed, with an error in a change of 2.7% among films, against a bar of 2% and 22% for predicting no change", "least_change_taken_as_resolved": "4%"}, "mean coordination number": {"bar": "missed, with an error in a change of 13% (15% among films), against a bar of 10% and 69% for predicting no change", "least_change_taken_as_resolved": "17%"}}}, "atoms_in_the_cell": {"O": 68, "Ta": 4, "Ti": 29}, "density_g_per_cm3": 4.566, "youngs_modulus_gpa": 125.122, "mean_coordination": 5.818, "mean_bond_length_angstrom": 1.946, "formation_energy_ev_per_atom": -3.241, "static_dielectric_constant": 29.568, "refractive_index": 2.408, "tauc_gap_ev": 4.15, "bulk_modulus_gpa": 106.849, "shear_modulus_gpa": 47.945, "electronic_dielectric_constant": 5.451, "hse06_gap_between_levels_at_gamma_ev": 4.206, "failures": [], "structure_from_the_learned_potential": {"cubic_cell_side_angstrom": 10.495, "positions_angstrom": {"O": [[5.519, 0.912, 0.846], [6.535, 8.357, 5.009], [0.468, 2.587, 9.453], [1.81, 7.932, 6.498], [6.601, 8.679, 8.153], [5.925, 3.438, 10.045], [8.108, 2.314, 5.99], [5.311, 5.709, 4.454], [10.13, 4.505, 2.655], [3.426, 7.251, 3.259], [3.971, 7.534, 7.65], [3.371, 2.679, 5.652], [9.047, 3.408, 0.51], [7.575, 3.095, 2.504], [10.264, 9.772, 2.142], [3.333, 0.691, 7.129], [2.402, 9.503, 1.31], [7.748, 4.686, 4.623], [8.271, 2.017, 8.734], [0.363, 0.176, 10.345], [3.379, 5.434, 8.985], [7.839, 9.124, 1.751], [0.175, 1.433, 6.654], [7.905, 5.701, 1.075], [6.84, 0.497, 3.729], [0.899, 3.743, 4.727], [0.786, 1.934, 1.848], [3.257, 4.529, 3.316], [1.325, 1.139, 4.469], [7.91, 5.023, 8.682], [5.567, 4.488, 1.926], [6.138, 3.359, 7.341], [9.158, 1.747, 3.811], [8.408, 10.333, 6.847], [5.41, 8.404, 0.358], [3.26, 0.934, 2.622], [4.007, 6.272, 0.823], [0.37, 5.286, 10.136], [9.267, 9.775, 4.381], [1.014, 6.099, 7.888], [8.156, 7.698, 10.083], [1.368, 9.588, 8.106], [1.392, 9.104, 3.874], [8.75, 1.121, 1.306], [9.683, 4.043, 7.196], [9.214, 7.608, 7.551], [0.742, 6.798, 4.144], [3.139, 1.083, 10.349], [8.697, 7.186, 4.071], [7.067, 6.397, 6.525], [2.58, 3.764, 0.411], [5.655, 0.537, 6.06], [5.747, 0.908, 8.536], [1.447, 5.823, 1.842], [6.281, 6.963, 2.641], [3.769, 9.121, 5.39], [9.884, 7.402, 1.666], [3.66, 9.347, 9.215], [4.911, 9.448, 2.854], [0.161, 8.264, 9.792], [4.026, 2.855, 8.478], [2.361, 7.476, 9.961], [2.614, 5.773, 5.324], [5.563, 3.022, 4.843], [1.808, 3.764, 7.342], [8.476, 10.234, 9.688], [4.366, 4.979, 6.804], [5.773, 6.267, 9.186]], "Ta": [[3.1, 9.364, 7.304], [5.546, 9.77, 4.616], [1.502, 0.301, 2.877], [7.496, 6.871, 8.272]], "Ti": [[7.326, 2.999, 4.408], [7.281, 10.314, 8.232], [9.323, 0.856, 5.67], [9.866, 5.608, 1.153], [7.985, 3.433, 7.655], [1.845, 9.354, 10.052], [9.419, 1.477, 10.085], [6.949, 7.685, 1.055], [7.004, 4.08, 1.013], [9.472, 2.802, 2.227], [7.124, 6.474, 4.676], [5.01, 4.447, 8.524], [2.837, 6.07, 7.2], [2.302, 5.645, 0.291], [4.191, 4.367, 4.952], [1.462, 5.112, 3.673], [1.509, 2.532, 5.893], [0.393, 7.832, 7.935], [4.696, 5.992, 2.584], [8.4, 0.095, 2.912], [9.464, 9.122, 0.414], [10.074, 8.136, 3.444], [4.764, 1.972, 6.759], [4.932, 1.809, 9.852], [2.446, 7.761, 4.59], [1.778, 2.231, 0.231], [4.286, 7.439, 9.65], [0.452, 4.276, 8.367], [4.21, 10.312, 1.469]]}}, "structure_relaxed_by_dft": {"cubic_cell_side_angstrom": 10.519, "positions_angstrom": {"O": [[5.435, 1.072, 1.113], [6.508, 8.286, 4.837], [0.345, 2.708, 9.448], [1.959, 7.795, 6.617], [6.831, 8.824, 8.114], [6.038, 3.375, 10.051], [8.181, 2.119, 5.905], [5.473, 5.681, 4.32], [10.229, 4.397, 2.593], [3.479, 7.291, 3.31], [4.203, 7.694, 7.716], [3.641, 2.672, 5.745], [8.964, 3.333, 0.438], [7.699, 3.342, 2.597], [10.249, 9.801, 2.112], [2.979, 0.71, 7.024], [2.344, 9.547, 1.309], [7.625, 4.427, 5.306], [8.211, 2.161, 8.479], [0.446, 0.456, 10.27], [3.838, 5.532, 9.003], [7.753, 9.237, 1.723], [0.166, 1.53, 6.796], [8.025, 5.672, 0.905], [6.874, 0.592, 3.909], [1.2, 3.552, 4.711], [0.829, 1.921, 1.896], [3.327, 4.561, 3.289], [0.984, 0.893, 4.617], [7.101, 5.056, 8.354], [5.527, 4.58, 1.74], [6.051, 3.053, 7.145], [9.199, 1.671, 3.721], [8.643, 10.272, 6.781], [5.109, 8.86, 0.458], [3.13, 0.809, 2.875], [3.872, 6.513, 0.809], [0.288, 5.498, 10.053], [9.207, 9.628, 4.308], [1.413, 5.88, 7.902], [8.225, 7.969, 10.183], [1.232, 9.431, 8.102], [1.326, 8.966, 3.891], [8.765, 1.067, 1.247], [9.557, 4.36, 7.407], [9.466, 7.213, 8.065], [0.776, 6.64, 4.183], [3.128, 1.151, 10.507], [8.706, 6.929, 4.084], [7.345, 6.769, 6.586], [2.404, 3.819, 0.161], [5.731, 0.356, 6.363], [5.672, 0.837, 8.764], [1.512, 5.759, 1.777], [6.195, 7.067, 2.341], [3.769, 9.128, 5.421], [9.927, 7.332, 1.794], [3.507, 9.501, 9.194], [4.938, 9.555, 2.97], [0.155, 8.488, 10.087], [4.065, 2.833, 8.582], [2.248, 7.465, 9.719], [2.813, 5.775, 5.361], [5.557, 3.043, 4.277], [1.763, 3.491, 7.345], [8.474, 10.444, 9.543], [4.619, 5.015, 6.751], [6.028, 6.895, 9.771]], "Ta": [[3.019, 9.35, 7.31], [5.562, 9.779, 4.722], [1.385, 0.17, 2.937], [7.565, 7.069, 8.436]], "Ti": [[7.267, 2.761, 4.326], [7.337, 0.018, 7.973], [9.579, 0.812, 5.621], [9.907, 5.639, 1.168], [7.915, 3.629, 7.069], [1.697, 9.617, 10.097], [9.242, 1.732, 9.866], [6.681, 7.904, 0.855], [7.051, 4.134, 0.992], [9.512, 2.692, 2.176], [7.184, 6.414, 4.868], [5.259, 4.362, 8.448], [3.174, 6.142, 7.219], [2.282, 5.685, 0.195], [4.296, 4.313, 4.892], [1.483, 4.976, 3.644], [1.719, 2.288, 5.984], [0.662, 7.573, 8.391], [4.685, 6.037, 2.516], [8.369, 0.034, 2.919], [9.279, 9.419, 0.382], [10.069, 8.018, 3.491], [4.668, 1.789, 7.089], [4.949, 1.837, 10.045], [2.446, 7.65, 4.642], [1.658, 2.193, 0.209], [4.235, 7.657, 9.735], [0.503, 4.27, 8.369], [4.172, 10.363, 1.585]]}}, "run_times": ["melt and quench on the learned potential PET-MAD-S 1.6, 5 runs (97 to 101 atoms): 3,330 to 7,803 s each on 4 vCPUs (AMD EPYC, Intel Xeon).", "r²SCAN+rVV10 relaxation in VASP, 6 runs (97 to 101 atoms): 473 to 4,375 s each on 16 vCPUs (AMD EPYC, Intel Xeon).", "r²SCAN response to a field in VASP, 4 runs (97 to 101 atoms): 1,013 to 1,618 s each on 16 vCPUs (AMD EPYC, Intel Xeon).", "r²SCAN+rVV10 force constants in VASP, 4 runs (97 to 101 atoms): 468 to 3,274 s each on 16 vCPUs (AMD EPYC, Intel Xeon).", "r²SCAN+rVV10 elastic constants in VASP, 6 runs (97 to 101 atoms): 1,169 to 4,273 s each on 16 vCPUs (AMD EPYC, Intel Xeon).", "HSE06 levels in VASP, 4 runs (97 to 101 atoms): 150 to 363 s each on 16 vCPUs (AMD EPYC, Intel Xeon).", "r²SCAN optical spectrum in VASP, 4 runs (97 to 101 atoms): 526 to 618 s each on 16 vCPUs (AMD EPYC, Intel Xeon).", "melt and quench on the learned potential PET-MAD-S 1.6 (with VASP's single points, to correct its pressure) (97 atoms): 6,139 s on 4 vCPUs (AMD EPYC)."]}